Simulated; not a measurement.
{"title": "Selective deposition: binding and first reactions of TiBr₄ [titanium tetrabromide] on bare Ru(0001)", "notation": "A star marks what is bound to the surface.", "series": [{"series": "Selective deposition: TiBr₄ [titanium tetrabromide] on each surface", "what_changes": "the surface"}, {"series": "Selective deposition: each precursor on bare Ru(0001)", "what_changes": "the precursor"}], "method": {"slab": "The slab was cut from the bulk crystal, with 4 atomic layers. The lowest 2 are held at the bulk's places. For this record DFT relaxed all but the 32 held atoms of the slab's 64 (Ru₆₄), in a periodic cell of 10.79 by 10.79 Å at 120° (1.01 nm²) that is 25 Å high.", "dft": "Plane-wave PAW DFT, with a cutoff of 510 eV (around which the plane waves fade out), a 3×3 mesh of k-points shifted from Γ by 0.5 and 0.5 of a step, Gaussian smearing of 0.2 eV and a dipole correction. Each gas is one molecule in a box, at the same cutoff. Structures were converged on r²SCAN+rVV10's own forces, to 0.03 eV/Å unless a doubt says otherwise, by our optimiser, in which a learned potential only chooses the next point. Each energy is then a single point with a search for lower electronic states, magnetic ones included. The values in optB88-vdW, rev-vdW-DF2 and RPBE are such single points on r²SCAN+rVV10's structures, and not those methods' own minima or saddles. RPBE has no dispersion term, so can put a state that dispersion binds, as it does a large adsorbed molecule, far too high.", "search_for_poses": "Poses of the whole molecule were proposed by the learned potential PET-MAD-S 1.6.0 and another learned potential, from 208 starts and by brief heating. DFT relaxed 6 of the lowest. The bound state is the lowest that stayed whole, of those and of the reactions' own starts, and a lower one may exist.", "search_for_reactions": "The sorts of reaction were chosen by rule, from the molecule's groups and the face's sites. Each was searched with the potential PET-MAD (PET-MAD-S 1.6, learned from r²SCAN without spin), with D3(BJ) added, from many docked starts at a few sites of each kind and from the lowest poses, by climbing from half-made bonds and by driving them. DFT followed the likeliest paths of the likeliest sorts, going by their tops and by how firmly their products are held. A product is its own path's, and a lower one may lie at another site. A saddle has a negative curvature in DFT, and was followed down on both sides. No barrier was searched for between the gas, the bound state and a path's own start. A lower path, or another reaction altogether, may exist.", "warnings": "The optimiser's points go through the program's interface for dynamics, which can warn of a trajectory's energy whenever the search jumps to an unrelated structure. A real change of electronic state at a given structure shows against its single point, and is then listed as a doubt.", "states": "All of these are r²SCAN+rVV10's, unless a key names another method. An atom's number is its place in the cell, and a bonded neighbour is any atom within about 1.3 times the sum of the covalent radii, which at a saddle can be a mere contact. Energies count from the surface before the step, with any arriving gas far away. An imaginary wavenumber is from DFT's curvature along a direction that the optimiser's model gave, so its size is a lower limit. Where a molecule has no bound empty level, its LUMO is a state of its box. A d band's centre is taken from 10 eV below the Fermi level to 5 eV above. The dipole is the whole cell's, and is positive where its positive end is on top. Lists of vibrations hold the other atoms still, and so can give a smaller imaginary one. Positions are those of the molecule and the atoms that hold it, with the vacuum along +z."}, "known_errors": ["This method's transition states missed our check against measurements: r²SCAN+rVV10 put 18 of 19, mostly of small molecules on silicon and metals, lower against the gas than experiments do, and was off by 0.38 eV on average (76% of their mean size, or 3.7 decades in a rate at 250 °C), and rev-vdW-DF2 by 0.30 eV (59%). A second check judged r²SCAN+rVV10's mean errors by pass marks that we fixed beforehand. Its measurements are mostly of small molecules, and its desorptions mostly of weakly bound ones, near 200 K. The 55 free-energy barriers to desorption from metals were 22% off, mostly too high, which passes, but is no better than guessing one value for all (rev-vdW-DF2 was 30% off, mostly too low, and misses). Without Au and Ag r²SCAN+rVV10's error is 32%, which would miss. The 31 on bare oxides and graphite were 18% off, which passes (rev-vdW-DF2 was 29% off, and misses). The 20 prefactors of desorption were 1.5 decades off, mostly too high, which only just passes, but is no better than guessing one value for all. The 16 free-energy barriers to a first reaction on metals were 26% off, mostly too low, which misses (rev-vdW-DF2 was 26% off, mostly too low, and misses). The 14 free-energy barriers to a layer's decomposition on metals were 51% off, mostly too high, which misses, and is no better than guessing one value for all (rev-vdW-DF2 was 50% off, and misses). The worst was four times too high, in a perfect layer that left its fragments no free site, and 3 more layers gave no value. The 10 chances that a precursor reacts at a collision were 4.2 decades off, too high in 8, which misses, and is no better than guessing one value for all (rev-vdW-DF2 was 4.0 decades off, too high in 8, and misses). About half of those references are our estimates from the dose that saturates a face, whereas the calculation is for its best site. The 12 chances that H₂ or CH₄ reacts at a collision with a metal were 1.6 decades off, too high in 12, which passes (rev-vdW-DF2 was 1.0 decades off, too high in 10, and passes). The 43 full layers' densities were 27% off, which misses. On metals the outcome was right for 42 of 43 molecules that react on heating, and 18 of 27 that leave whole, which misses. Another 5 of its slowest cases hadn't ended. No rate was checked for a precursor of Mo, Ru or Hf, on a native oxide, or for any precursor on a layer.", "In r²SCAN+rVV10, 39 bound states moved by 0.02 eV on average (1% of the binding), and by 0.2 eV at most. The tops of 34 fastest reactions moved by 0.11 eV (11% of the barrier): four were lower by 0.1 to 0.5 eV, and three were higher, the worst by 0.8 and 1.2 eV. Once a slower reaction's top fell by 0.5 eV, which made it the fastest. Both searches share their potentials and their rules for sites, so they can miss the same path.", "Outside the rates, energies are electronic ones, extrapolated to no smearing, with no zero-point, thermal or entropy terms and no spin–orbit coupling. They hold for this slab and coverage, and the slab's size wasn't varied for this case.", "The face is one ideal slab, without steps, defects or impurities other than any that its description names, and it carries one such molecule in each cell.", "These are calculated steps on ideal slabs, and no forecast of whether or where a film grows, even where the methods agree. A rule that we built on such steps called 22 of 50 published cases of selective deposition rightly (44%), where always saying “no selectivity” gets 25."], "doubts": ["Some of these results are doubtful; see the notes after them."], "binding": {"value": {"quantity": "adsorption energy, which is negative where it binds. With its sign turned it's the barrier to desorption, if none lies in the way of adsorption", "eV": {"r²SCAN+rVV10": -4.45, "optB88-vdW": -3.64, "rev-vdW-DF2": -3.8, "RPBE": -1.57}, "agreement": "The slab's 3 methods with dispersion agree on the sign, and span 0.81 eV, or 18% of r²SCAN+rVV10's value. RPBE, without dispersion, has the same sign as r²SCAN+rVV10."}, "relaxed_poses_above_the_lowest_in_r²SCAN+rVV10_eV": "0.00, 0.01, 0.01, 0.02, 0.11, 0.11. These are the relaxations' own energies, before any search for a lower magnetic state.", "held_by": "4 bonds between its Ti and the face's Ru and 8 bonds between its Br and the face's Ru", "shortest_distances_Å": {"its Ti to the face's Ru": 2.38, "its Br to the face's Ru": 2.62}, "its_most_stretched_bond": "Ti–Br, by 23%", "states": {"the surface alone": {"bonded_neighbours_Å": {"Ru50": "9 Ru at 2.57 to 2.70", "Ru62": "9 Ru at 2.57 to 2.70"}, "bader_charges_e": {"Ru50": -0.06, "Ru62": -0.06}, "work_function_eV": 5.15, "d_band_centres_from_the_fermi_level_eV": {"Ru50": -1.65, "Ru62": -1.65}, "dipole_e_Å": 0.02}, "the free molecule": {"bonded_neighbours_Å": {"Ti65": "Br67 2.32, Br68 2.32, Br69 2.32, Br66 2.32", "Br66": "Ti65 2.32"}, "bader_charges_e": {"Ti65": 1.87, "Br66": -0.47}, "homo_lumo_gap_eV": {"r²SCAN+rVV10": 3.4}}, "the bound molecule": {"bonded_neighbours_Å": {"Ru50": "Ti65 2.39, 9 Ru at 2.59 to 2.81, Br68 2.63", "Ru62": "Ti65 2.38, 9 Ru at 2.60 to 2.81, Br69 2.63", "Ti65": "Ru62 2.38, Ru50 2.39, Ru51 3.03, Ru61 3.07, Br67 2.53, Br66 2.53, Br69 2.85, Br68 2.86", "Br66": "Ti65 2.53, Ru61 2.62"}, "bader_charges_e": {"Ru50": -0.14, "Ru62": -0.14, "Ti65": 1.5, "Br66": -0.54, "sum over the atoms from the gas": -0.46}, "work_function_eV": 4.52, "dipole_e_Å": 0.34}}, "vibrations": {"method": "r²SCAN+rVV10, harmonic, with imaginary wavenumbers written as negative", "moving_atoms": "Br4Ti", "zero_point_energy_less_the_reactants_eV": 0.0, "wavenumbers_per_cm": [279, 253, 177, 160, 145, 118, 115, 102, 97, 88, 78, 73, 51, 48, 40]}, "positions_Å": "Ru49 1.38 0.76 12.32; Ru50 0.05 3.09 12.34; Ru51 -1.33 5.50 12.37; Ru54 2.70 3.13 12.30; Ru58 -5.40 3.11 12.31; Ru61 -1.38 0.74 12.37; Ru62 -2.76 3.10 12.36; Ru63 -4.07 5.47 12.32; Ti65 -1.34 3.15 14.28; Br66 -1.76 0.75 14.97; Br67 -0.86 5.54 14.94; Br68 1.41 2.37 14.47; Br69 -4.09 3.89 14.49"}, "reactions": [{"sort": "scission of its Ti–Br bond", "equation": "TiBr₄ → TiBr₃* + Br*", "reacting_bonds": {"where_the_path's_search_began": "with the molecule's Ti brought to a Ru atom bonded to nine Ru, and its Br to a Ru atom bonded to nine Ru", "bonds_to_break": ["Ti65–Br69"], "pairs_that_the_search_drew_together": ["Ti65–Ru50", "Br69–Ru62"]}, "outcome": "One saddle was found on the path.", "doubts": ["Some of these results are doubtful; see the notes after them."], "values": [{"quantity": "barrier, from the bound molecule to the highest saddle", "eV": {"r²SCAN+rVV10": 0.11, "optB88-vdW": 0.05, "rev-vdW-DF2": 0.07, "RPBE": 0.01}, "agreement": "The slab's 3 methods with dispersion span 0.06 eV, or 55% of r²SCAN+rVV10's value."}, {"quantity": "energy of the highest saddle, from the reactants apart", "eV": {"r²SCAN+rVV10": -4.34, "optB88-vdW": -3.59, "rev-vdW-DF2": -3.74, "RPBE": -1.56}, "agreement": "The slab's 3 methods with dispersion agree on the sign, and span 0.75 eV, or 17% of r²SCAN+rVV10's value. RPBE, without dispersion, has the same sign as r²SCAN+rVV10."}, {"quantity": "reaction energy with all the products on the surface, from the reactants apart", "eV": {"r²SCAN+rVV10": -4.65, "optB88-vdW": -3.86, "rev-vdW-DF2": -4.02, "RPBE": -1.83}, "agreement": "The slab's 3 methods with dispersion agree on the sign, and span 0.79 eV, or 17% of r²SCAN+rVV10's value. RPBE, without dispersion, has the same sign as r²SCAN+rVV10."}], "notes": ["In the potential, 1 of the 24 paths that were found reached the product with no saddle."], "states": [{"state": "the path's start", "is": "a minimum", "energy_eV": -4.45, "lengths_Å": {"Ti65–Br69": 2.84, "Ti65–Ru50": 2.39, "Br69–Ru62": 2.63}, "bonded_neighbours_Å": {"Ru50": "Ti65 2.39, 9 Ru at 2.59 to 2.81, Br68 2.63", "Ru62": "Ti65 2.38, 9 Ru at 2.60 to 2.81, Br69 2.63", "Ti65": "Ru62 2.38, Ru50 2.39, Ru51 3.03, Ru61 3.07, Br67 2.53, Br66 2.53, Br69 2.84, Br68 2.87", "Br69": "Ru62 2.63, Ru58 2.66, Ru63 2.69, Ti65 2.84"}, "bader_charges_e": {"Ru50": -0.14, "Ru62": -0.15, "Ti65": 1.5, "Br69": -0.44, "sum over the atoms from the gas": -0.46}, "work_function_eV": 4.53, "dipole_e_Å": 0.34, "other_bonds_since_the_reactants": "Ru49–Br68, Ru50–Br68, Ru51–Ti65, Ru51–Br67, Ru54–Br68, Ru58–Br69, Ru61–Ti65, Ru61–Br66 and 2 more formed, and Ti65–Br68 parted"}, {"state": "the saddle", "is": "a saddle", "energy_eV": -4.34, "lengths_Å": {"Ti65–Br69": 3.11, "Ti65–Ru50": 2.59, "Br69–Ru62": 3.19}, "imaginary_wavenumber_per_cm": 56, "bonded_neighbours_Å": {"Ru50": "Br68 2.57, Ti65 2.59, 9 Ru at 2.60 to 2.80", "Ru62": "Ti65 2.22, 9 Ru at 2.57 to 2.80", "Ti65": "Ru62 2.22, Ru50 2.59, Ru51 2.97, Ru61 3.14, Br66 2.52, Br67 2.53, Br69 3.11", "Br69": "Ru58 2.61, Ru63 2.62, Ti65 3.11"}, "bader_charges_e": {"Ru50": -0.12, "Ru62": -0.25, "Ti65": 1.48, "Br69": -0.46, "sum over the atoms from the gas": -0.46}, "work_function_eV": 4.64, "dipole_e_Å": 0.28, "other_bonds_since_the_reactants": "Ru49–Br68, Ru50–Br68, Ru51–Ti65, Ru51–Br67, Ru54–Br68, Ru58–Br69, Ru61–Ti65, Ru61–Br66 and 1 more formed, and Ti65–Br68 parted"}, {"state": "the path's end", "is": "a minimum", "energy_eV": -4.65, "lengths_Å": {"Ti65–Br69": 4.2, "Ti65–Ru50": 2.46, "Br69–Ru62": 3.76}, "bonded_neighbours_Å": {"Ru50": "Ti65 2.46, Br68 2.59, 9 Ru at 2.61 to 2.81", "Ru62": "Ti65 2.25, 9 Ru at 2.59 to 2.81", "Ti65": "Ru62 2.25, Ru50 2.46, Ru51 3.00, Ru61 3.03, Br67 2.50, Br66 2.52, Br68 3.12", "Br69": "Ru59 2.58, Ru58 2.61, Ru63 2.63"}, "bader_charges_e": {"Ru50": -0.14, "Ru62": -0.31, "Ti65": 1.45, "Br69": -0.39, "sum over the atoms from the gas": -0.44}, "work_function_eV": 4.6, "dipole_e_Å": 0.3, "other_bonds_since_the_reactants": "Ru49–Br68, Ru50–Br68, Ru51–Ti65, Ru51–Br67, Ru54–Br68, Ru58–Br69, Ru59–Br69, Ru61–Ti65 and 3 more formed, and Ti65–Br68 parted"}], "vibrations_at_its_top": {"method": "r²SCAN+rVV10, harmonic, with imaginary wavenumbers written as negative", "moving_atoms": "Br4Ti", "zero_point_energy_less_the_reactants_eV": -0.01, "wavenumbers_per_cm": [286, 258, 164, 160, 147, 119, 103, 98, 84, 80, 63, 52, 47, 43, -52]}, "positions_Å": {"the saddle": "Ru49 1.37 0.77 12.32; Ru50 0.04 3.09 12.38; Ru51 -1.33 5.50 12.37; Ru54 2.69 3.13 12.29; Ru58 -5.37 3.12 12.32; Ru61 -1.38 0.75 12.37; Ru62 -2.75 3.10 12.28; Ru63 -4.07 5.46 12.32; Ti65 -1.74 3.24 14.25; Br66 -1.84 0.84 14.98; Br67 -1.14 5.59 14.96; Br68 1.43 2.38 14.41; Br69 -4.67 4.24 14.56", "the path's end": "Ru49 1.38 0.76 12.32; Ru50 0.05 3.09 12.37; Ru51 -1.35 5.49 12.38; Ru54 2.69 3.12 12.28; Ru58 -5.39 3.12 12.31; Ru59 -6.75 5.46 12.30; Ru61 -1.38 0.75 12.37; Ru62 -2.76 3.09 12.33; Ru63 -4.07 5.46 12.30; Ti65 -1.56 3.13 14.23; Br66 -1.74 0.73 14.98; Br67 -1.40 5.50 15.01; Br68 1.46 2.38 14.43; Br69 -5.46 4.69 14.40"}, "notes_on_the_results": {"doubts": ["At the path's start Ti65–Br69 parted already. No saddle was located for that, and one may lie higher.", "By the path's start, Ru49–Br68, Ru50–Br68, Ru51–Ti65, Ru54–Br68, Ru61–Ti65 and Ru62–Ti65 formed, and Ti65–Br68 parted too. The energies include that."]}}], "rates": {"about": "Rates are by transition-state theory, from each named method's energies on r²SCAN+rVV10's structures, with a value for each temperature. The spread is the range of the methods' logarithms. rev-vdW-DF2 and optB88-vdW are close kin, so their agreement shows little. Gases are ideal, with their translation, rigid rotation, symmetry number and spin. Calculated vibrations are r²SCAN+rVV10's harmonic ones, of the whole molecule and of the surface's light atoms that it engages. A small imaginary one counts as real, and any under 50 cm⁻¹ is raised to that. Every site is taken to cover 0.2 nm², to match the calculated one, to ignore its neighbours and to trap each molecule that strikes it while it's empty. Desorption follows from that by detailed balance. “At once” marks a constant over kT/h, about 10¹³ s⁻¹, where this theory fails and no spread is given. A reaction's rate is how fast an unreacted site is converted for good, if that were its only reaction. A product can fall back until its by-product leaves, or until a further step uses it up, which is assumed to take a second. Only the time that a site spends unreacted is counted, so a rate can exceed that step's. The rate includes the wait for a molecule, so it can't exceed the collisions, and methods that all reach that limit may still differ on the barrier. Tunnelling, other conformers and a weakly bound molecule's free gliding are left out, so the spread isn't the whole error. These are single steps on an ideal face, and not rates of growth.", "celsius": [150, 250, 350, 450], "gas_pressure_Pa": 10, "log10_collisions_with_a_site_per_second": [4.1, 4.1, 4.0, 4.0], "the_whole_molecule": {"vibrations": "calculated", "entropy_of_adsorption_J_per_mol_K_at_250_C_and_1_bar": -179, "desorption": {"log10_prefactor_per_second_at_250_C": 17.2, "arrhenius_activation_energy_eV_at_250_C": {"r²SCAN+rVV10": 4.35, "rev-vdW-DF2": 3.7, "optB88-vdW": 3.54}, "log10_rate_constant_per_second": {"r²SCAN+rVV10": [-34.6, -24.7, -18.0, -13.2], "rev-vdW-DF2": [-26.9, -18.4, -12.7, -8.6], "optB88-vdW": [-24.9, -16.9, -11.4, -7.5], "spread": [9.7, 7.8, 6.6, 5.7]}}, "log10_share_of_sites_taken_if_it_did_not_react": {"r²SCAN+rVV10": [0.0, 0.0, 0.0, 0.0], "rev-vdW-DF2": [0.0, 0.0, 0.0, 0.0], "optB88-vdW": [0.0, 0.0, 0.0, 0.0], "spread": [0.0, 0.0, 0.0, 0.0]}}, "reactions": [{"equation": "TiBr₄ → TiBr₃* + Br*", "note": "By r²SCAN+rVV10 at 150 °C its product mostly falls back, so its rate rests on the assumed further step, and would be higher if that is quicker, as when its parts move apart on the metal or one of them desorbs.", "vibrations": "calculated", "over_its_transition_state_from_the_bound_molecule": {"log10_prefactor_per_second_at_250_C": 12.6, "arrhenius_activation_energy_eV_at_250_C": {"r²SCAN+rVV10": 0.11, "rev-vdW-DF2": 0.07, "optB88-vdW": 0.05}, "log10_rate_constant_per_second": {"r²SCAN+rVV10": [11.3, 11.5, 11.7, 11.8], "rev-vdW-DF2": [11.8, 12.0, 12.1, 12.1], "optB88-vdW": [12.0, 12.1, 12.2, 12.3], "spread": [0.7, 0.6, 0.5, 0.5]}}, "log10_reverse_rate_constant_per_second": {"r²SCAN+rVV10": [9.1, 9.8, 10.3, 10.6], "rev-vdW-DF2": [9.3, 10.0, 10.4, 10.7], "optB88-vdW": [9.6, 10.2, 10.6, 10.9], "spread": [0.5, 0.4, 0.3, 0.3]}, "log10_rate_of_first_reaching_its_product_per_site_per_second": {"r²SCAN+rVV10": [4.1, 4.1, 4.0, 4.0], "rev-vdW-DF2": [4.1, 4.1, 4.0, 4.0], "optB88-vdW": [4.1, 4.1, 4.0, 4.0], "spread": [0.0, 0.0, 0.0, 0.0]}, "log10_rate_per_site_per_second": {"r²SCAN+rVV10": [2.2, 1.7, 1.4, 1.2], "rev-vdW-DF2": [2.5, 2.0, 1.6, 1.4], "optB88-vdW": [2.4, 2.0, 1.6, 1.4], "spread": [0.3, 0.3, 0.2, 0.2]}}]}, "notes_on_the_results": {"doubts": ["The bound molecule has a bond far longer than in the gas (Ti–Br, by 23%), so it's only loosely called whole."]}, "run_times": ["placing of the adsorbate's starts, by geometry alone: 3 s on 4 vCPUs (AMD EPYC).", "relaxations with a learned potential, and not DFT, 2 runs (69 atoms): 1 to 30 s each on one shared H100.", "anneals by molecular dynamics, and relaxations with a learned potential, and not DFT, 2 runs (69 atoms): 46 to 81 s each on one shared H100.", "search for poses with the learned potential PET-MAD-S 1.6.0 and D3 (69 atoms): 709 s on 16 vCPUs (Intel Xeon).", "r²SCAN+rVV10 relaxation, with the learned potential PET-MAD choosing the steps, 7 runs (64 to 69 atoms): 82 to 807 s each on 16 vCPUs (AMD EPYC, Intel Xeon).", "r²SCAN+rVV10 single point, with a search for lower electronic states, 5 runs (64 to 69 atoms): 472 to 1,516 s each on 16 vCPUs (AMD EPYC, Intel Xeon).", "r²SCAN+rVV10 relaxation of a molecule in the DFT code, with the learned potential PET-MAD choosing the steps (5 atoms): 18 s on 8 vCPUs (AMD EPYC).", "r²SCAN+rVV10 single point of a molecule in the DFT code, with a search for lower electronic states (5 atoms): 23 s on 8 vCPUs (AMD EPYC).", "search for the step's paths with the learned potential PET-MAD and D3(BJ) (69 atoms): 867 s on 16 vCPUs (Intel Xeon).", "r²SCAN+rVV10 search for saddles and their ends in the DFT code, with the learned potential PET-MAD choosing the steps (69 atoms): 7,386 s on 32 vCPUs (Intel Xeon).", "rev-vdW-DF2 single point of a molecule in the DFT code, with a search for lower electronic states (5 atoms): 23 s on 8 vCPUs (AMD EPYC).", "optB88-vdW single point of a molecule in the DFT code, with a search for lower electronic states (5 atoms): 25 s on 8 vCPUs (AMD EPYC).", "RPBE single point of a molecule in the DFT code, with a search for lower electronic states (5 atoms): 13 s on 8 vCPUs (AMD EPYC).", "rev-vdW-DF2 single point, with a search for lower electronic states, 2 runs (64 to 69 atoms): 245 to 563 s each on 16 vCPUs (AMD EPYC, Intel Xeon).", "optB88-vdW single point, with a search for lower electronic states, 2 runs (64 to 69 atoms): 218 to 676 s each on 16 vCPUs (AMD EPYC, Intel Xeon).", "RPBE single point, with a search for lower electronic states, 2 runs (64 to 69 atoms): 271 to 302 s each on 16 vCPUs (AMD EPYC).", "rev-vdW-DF2 single points on 3 structures in the DFT code, with a search for lower electronic states (69 atoms): 1,770 s on 16 vCPUs (Intel Xeon).", "optB88-vdW single points on 3 structures in the DFT code, with a search for lower electronic states (69 atoms): 1,785 s on 16 vCPUs (Intel Xeon).", "RPBE single points on 3 structures in the DFT code, with a search for lower electronic states (69 atoms): 1,536 s on 16 vCPUs (Intel Xeon).", "r²SCAN+rVV10 force constants by finite differences in the DFT code, 3 runs (69 atoms): 917 to 2,091 s each on 16 vCPUs (AMD EPYC, Intel Xeon).", "r²SCAN+rVV10 force constants by finite differences in the DFT code (5 atoms): 84 s on 8 vCPUs (AMD EPYC)."]}